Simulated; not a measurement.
{"series": "A molecule breaks one of a surface atom's bonds (the etchant: HF; the proton's relay: NH₃; the surface: α-cristobalite SiO₂(101) with 4.9 single silanols per nm²; the site: 1; the bond: to *NH (a back bond); the atom's bonds to the solid: 1; the added atom: Si through NH)", "what_changes": "the atom's end groups", "about": "These values are gathered from the members' own records, and the series may have further members that aren't given here. A pair of members is compared in the methods that have both. The methods disagree on it if two put it in opposite orders, each by more than any stated margin, and it's otherwise too close to tell if one is within that margin. Signs are counted likewise. A percentage is null where the mean size is within the margin. Agreement between methods doesn't show that they're right.", "quantities": [{"quantity": "the barrier from the lowest earlier minimum on the surface to the saddle, in eV", "methods_and_checks": ["Plane-wave PAW DFT on slabs in VASP 6.6.1, with no zero-point terms. A learned potential proposed the structures, r²SCAN+rVV10 converged them, and any other method is a single point on those. Where 17 saddles from the same search were set against experiments, mostly for small molecules on silicon and metals, r²SCAN+rVV10's energy from the gas was off by 0.38 eV on average (70% of their mean size), and too low in 16. Against seven measured activation energies of eliminations from silanes, halodisilanes and germanes in the gas, r²SCAN+rVV10 with zero-point terms was off by 0.18 eV on average (8%), and missed our mark on the changes between like reactions (0.28 eV off, or about 100% of their mean size). On those molecules ωB97M-V (7%) and CCSD(T) (5%) met our marks. The highest step of one atom's removal didn't predict the measured activation energies of eight whole etches of Si and SiO₂, and missed our mark. Three of those, all by halogens or their atoms, had a stage for which no path to a stable product was found, and the other five were off by 0.8 eV on average (about 80%). These checks, and any counts of repeated searches, are from calculations in our DFT code, another code. The quickest 26 of 28 steps that were searched afresh in both codes had the same sort of outcome, though in one a search found only a part of the path. Their r²SCAN+rVV10 barriers and other energies differed by a mean 0.018 eV (under 2%), and by at most 0.05 eV but for two reaction energies (0.13 and 0.28 eV), whose searches probably found different products. The other 2 weren't compared. RPBE has no dispersion term, so can put a state that dispersion binds, as it does a large adsorbed molecule, far too high. The methods' agreement is therefore also counted without it. A value “on a cluster” is a hybrid's on the slab, corrected to the named method on a cluster that is cut from it, and so isn't independent of that hybrid's."]}, {"quantity": "the largest rise on the whole way from the reactants to the products, any desorption included, in eV", "methods_and_checks": ["Plane-wave PAW DFT on slabs in VASP 6.6.1, with no zero-point terms. A learned potential proposed the structures, r²SCAN+rVV10 converged them, and any other method is a single point on those. Where 17 saddles from the same search were set against experiments, mostly for small molecules on silicon and metals, r²SCAN+rVV10's energy from the gas was off by 0.38 eV on average (70% of their mean size), and too low in 16. Against seven measured activation energies of eliminations from silanes, halodisilanes and germanes in the gas, r²SCAN+rVV10 with zero-point terms was off by 0.18 eV on average (8%), and missed our mark on the changes between like reactions (0.28 eV off, or about 100% of their mean size). On those molecules ωB97M-V (7%) and CCSD(T) (5%) met our marks. The highest step of one atom's removal didn't predict the measured activation energies of eight whole etches of Si and SiO₂, and missed our mark. Three of those, all by halogens or their atoms, had a stage for which no path to a stable product was found, and the other five were off by 0.8 eV on average (about 80%). These checks, and any counts of repeated searches, are from calculations in our DFT code, another code. The quickest 26 of 28 steps that were searched afresh in both codes had the same sort of outcome, though in one a search found only a part of the path. Their r²SCAN+rVV10 barriers and other energies differed by a mean 0.018 eV (under 2%), and by at most 0.05 eV but for two reaction energies (0.13 and 0.28 eV), whose searches probably found different products. The other 2 weren't compared. RPBE has no dispersion term, so can put a state that dispersion binds, as it does a large adsorbed molecule, far too high. The methods' agreement is therefore also counted without it. A value “on a cluster” is a hybrid's on the slab, corrected to the named method on a cluster that is cut from it, and so isn't independent of that hybrid's."]}, {"quantity": "the saddle's energy from the gas, in eV", "methods_and_checks": ["Plane-wave PAW DFT on slabs in VASP 6.6.1, with no zero-point terms. A learned potential proposed the structures, r²SCAN+rVV10 converged them, and any other method is a single point on those. Where 17 saddles from the same search were set against experiments, mostly for small molecules on silicon and metals, r²SCAN+rVV10's energy from the gas was off by 0.38 eV on average (70% of their mean size), and too low in 16. Against seven measured activation energies of eliminations from silanes, halodisilanes and germanes in the gas, r²SCAN+rVV10 with zero-point terms was off by 0.18 eV on average (8%), and missed our mark on the changes between like reactions (0.28 eV off, or about 100% of their mean size). On those molecules ωB97M-V (7%) and CCSD(T) (5%) met our marks. The highest step of one atom's removal didn't predict the measured activation energies of eight whole etches of Si and SiO₂, and missed our mark. Three of those, all by halogens or their atoms, had a stage for which no path to a stable product was found, and the other five were off by 0.8 eV on average (about 80%). These checks, and any counts of repeated searches, are from calculations in our DFT code, another code. The quickest 26 of 28 steps that were searched afresh in both codes had the same sort of outcome, though in one a search found only a part of the path. Their r²SCAN+rVV10 barriers and other energies differed by a mean 0.018 eV (under 2%), and by at most 0.05 eV but for two reaction energies (0.13 and 0.28 eV), whose searches probably found different products. The other 2 weren't compared. RPBE has no dispersion term, so can put a state that dispersion binds, as it does a large adsorbed molecule, far too high. The methods' agreement is therefore also counted without it. A value “on a cluster” is a hybrid's on the slab, corrected to the named method on a cluster that is cut from it, and so isn't independent of that hybrid's."]}, {"quantity": "the adsorption energy, in eV", "methods_and_checks": ["Plane-wave PAW DFT on slabs in VASP 6.6.1, with no zero-point terms. A learned potential proposed the structures, r²SCAN+rVV10 converged them, and any other method is a single point on those. Where 17 saddles from the same search were set against experiments, mostly for small molecules on silicon and metals, r²SCAN+rVV10's energy from the gas was off by 0.38 eV on average (70% of their mean size), and too low in 16. Against seven measured activation energies of eliminations from silanes, halodisilanes and germanes in the gas, r²SCAN+rVV10 with zero-point terms was off by 0.18 eV on average (8%), and missed our mark on the changes between like reactions (0.28 eV off, or about 100% of their mean size). On those molecules ωB97M-V (7%) and CCSD(T) (5%) met our marks. The highest step of one atom's removal didn't predict the measured activation energies of eight whole etches of Si and SiO₂, and missed our mark. Three of those, all by halogens or their atoms, had a stage for which no path to a stable product was found, and the other five were off by 0.8 eV on average (about 80%). These checks, and any counts of repeated searches, are from calculations in our DFT code, another code. The quickest 26 of 28 steps that were searched afresh in both codes had the same sort of outcome, though in one a search found only a part of the path. Their r²SCAN+rVV10 barriers and other energies differed by a mean 0.018 eV (under 2%), and by at most 0.05 eV but for two reaction energies (0.13 and 0.28 eV), whose searches probably found different products. The other 2 weren't compared. RPBE has no dispersion term, so can put a state that dispersion binds, as it does a large adsorbed molecule, far too high. The methods' agreement is therefore also counted without it. A value “on a cluster” is a hybrid's on the slab, corrected to the named method on a cluster that is cut from it, and so isn't independent of that hybrid's."], "members": [{"member": "(CH₃)₃", "note": "Its own record lists a doubt. Its path starts with one bond already parted, for which no saddle was located. In its adsorbed complex a proton is shared or has passed to a base.", "r²SCAN+rVV10": -1.82, "HSE06-D3(BJ)": -1.73, "rev-vdW-DF2": -1.71, "RPBE": -1.06}, {"member": "F(CH₃)₂", "note": "Its own record lists a doubt. In its adsorbed complex a proton is shared or has passed to a base.", "r²SCAN+rVV10": -1.68, "CCSD(T) on a cluster": -1.4, "HSE06-D3(BJ)": -1.58, "rev-vdW-DF2": -1.65, "RPBE": -0.92, "ωB97M-V on a cluster": -1.48}, {"member": "F₂(CH₃)", "note": "Its own record lists a doubt. In its adsorbed complex a proton is shared or has passed to a base.", "r²SCAN+rVV10": -1.75, "CCSD(T) on a cluster": -1.5, "HSE06-D3(BJ)": -1.69, "rev-vdW-DF2": -1.69, "RPBE": -0.93, "ωB97M-V on a cluster": -1.6}, {"member": "F₃", "note": "Its own record lists a doubt. Its path starts with one bond already parted, for which no saddle was located. In its adsorbed complex a proton is shared or has passed to a base. It counts from a form of the surface 0.12 eV below the prepared one.", "r²SCAN+rVV10": -1.78, "CCSD(T) on a cluster": -1.53, "HSE06-D3(BJ)": -1.69, "rev-vdW-DF2": -1.7, "RPBE": -1.11, "ωB97M-V on a cluster": -1.62}], "agreement": {"margin": 0.03, "all methods but RPBE and CCSD(T) on a cluster and ωB97M-V on a cluster": {"on_each_member's_sign": {"agree": 4, "disagree": 0}, "on_each_pair's_order": {"agree": 3, "disagree": 0, "too_close_to_tell": 3}}, "all methods": {"on_each_member's_sign": {"agree": 4, "disagree": 0}, "on_each_pair's_order": {"agree": 2, "disagree": 1, "too_close_to_tell": 3}}, "HSE06-D3(BJ) against r²SCAN+rVV10": {"on_each_member's_sign": {"agree": 4, "disagree": 0}, "on_each_pair's_order": {"agree": 5, "disagree": 0, "too_close_to_tell": 1}, "mean_difference": 0.085, "mean_absolute_difference_as_percent_of_the_mean_size": 4.8, "mean_absolute_difference_in_changes_between_members_as_percent_of_their_mean_size": 26.7}, "rev-vdW-DF2 against r²SCAN+rVV10": {"on_each_member's_sign": {"agree": 4, "disagree": 0}, "on_each_pair's_order": {"agree": 3, "disagree": 0, "too_close_to_tell": 3}, "mean_difference": 0.07, "mean_absolute_difference_as_percent_of_the_mean_size": 4.0, "mean_absolute_difference_in_changes_between_members_as_percent_of_their_mean_size": 57.8}, "RPBE against r²SCAN+rVV10": {"on_each_member's_sign": {"agree": 4, "disagree": 0}, "on_each_pair's_order": {"agree": 3, "disagree": 1, "too_close_to_tell": 2}, "mean_difference": 0.752, "mean_absolute_difference_as_percent_of_the_mean_size": 42.8, "mean_absolute_difference_in_changes_between_members_as_percent_of_their_mean_size": 100.0}, "CCSD(T) on a cluster against r²SCAN+rVV10": {"on_each_member's_sign": {"agree": 3, "disagree": 0}, "on_each_pair's_order": {"agree": 2, "disagree": 0, "too_close_to_tell": 1}, "mean_difference": 0.26, "mean_absolute_difference_as_percent_of_the_mean_size": 15.0, "mean_absolute_difference_in_changes_between_members_as_percent_of_their_mean_size": 30.0}, "ωB97M-V on a cluster against r²SCAN+rVV10": {"on_each_member's_sign": {"agree": 3, "disagree": 0}, "on_each_pair's_order": {"agree": 2, "disagree": 0, "too_close_to_tell": 1}, "mean_difference": 0.17, "mean_absolute_difference_as_percent_of_the_mean_size": 9.8, "mean_absolute_difference_in_changes_between_members_as_percent_of_their_mean_size": 50.0}}}, {"quantity": "the reaction energy, in eV", "methods_and_checks": ["Plane-wave PAW DFT on slabs in VASP 6.6.1, with no zero-point terms. A learned potential proposed the structures, r²SCAN+rVV10 converged them, and any other method is a single point on those. Where 17 saddles from the same search were set against experiments, mostly for small molecules on silicon and metals, r²SCAN+rVV10's energy from the gas was off by 0.38 eV on average (70% of their mean size), and too low in 16. Against seven measured activation energies of eliminations from silanes, halodisilanes and germanes in the gas, r²SCAN+rVV10 with zero-point terms was off by 0.18 eV on average (8%), and missed our mark on the changes between like reactions (0.28 eV off, or about 100% of their mean size). On those molecules ωB97M-V (7%) and CCSD(T) (5%) met our marks. The highest step of one atom's removal didn't predict the measured activation energies of eight whole etches of Si and SiO₂, and missed our mark. Three of those, all by halogens or their atoms, had a stage for which no path to a stable product was found, and the other five were off by 0.8 eV on average (about 80%). These checks, and any counts of repeated searches, are from calculations in our DFT code, another code. The quickest 26 of 28 steps that were searched afresh in both codes had the same sort of outcome, though in one a search found only a part of the path. Their r²SCAN+rVV10 barriers and other energies differed by a mean 0.018 eV (under 2%), and by at most 0.05 eV but for two reaction energies (0.13 and 0.28 eV), whose searches probably found different products. The other 2 weren't compared. RPBE has no dispersion term, so can put a state that dispersion binds, as it does a large adsorbed molecule, far too high. The methods' agreement is therefore also counted without it. A value “on a cluster” is a hybrid's on the slab, corrected to the named method on a cluster that is cut from it, and so isn't independent of that hybrid's."], "members": [{"member": "(CH₃)₃", "note": "Its own record lists a doubt. In its adsorbed complex a proton is shared or has passed to a base. It's to the lowest product found. The path's own is -0.71 eV in r²SCAN+rVV10. r²SCAN+rVV10 chose that product, and in RPBE the record's other one is lower.", "r²SCAN+rVV10": -0.73, "HSE06-D3(BJ)": -0.55, "rev-vdW-DF2": -0.65, "RPBE": -1.06}, {"member": "F(CH₃)₂", "note": "Its own record lists a doubt. In its adsorbed complex a proton is shared or has passed to a base.", "r²SCAN+rVV10": -0.6, "CCSD(T) on a cluster": -0.5, "HSE06-D3(BJ)": -0.45, "rev-vdW-DF2": -0.57, "RPBE": -0.94, "ωB97M-V on a cluster": -0.49}, {"member": "F₂(CH₃)", "note": "Its own record lists a doubt. In its adsorbed complex a proton is shared or has passed to a base. It's to the lowest product found. The path's own is -0.44 eV in r²SCAN+rVV10.", "r²SCAN+rVV10": -0.64, "HSE06-D3(BJ)": -0.54, "rev-vdW-DF2": -0.64, "RPBE": -0.89}, {"member": "F₃", "note": "Its own record lists a doubt. In its adsorbed complex a proton is shared or has passed to a base. It counts from a form of the surface 0.12 eV below the prepared one.", "r²SCAN+rVV10": -0.54, "CCSD(T) on a cluster": -0.51, "HSE06-D3(BJ)": -0.43, "rev-vdW-DF2": -0.54, "RPBE": -0.77, "ωB97M-V on a cluster": -0.47}], "agreement": {"margin": 0.03, "all methods but RPBE and CCSD(T) on a cluster and ωB97M-V on a cluster": {"on_each_member's_sign": {"agree": 4, "disagree": 0}, "on_each_pair's_order": {"agree": 4, "disagree": 0, "too_close_to_tell": 2}}, "all methods": {"on_each_member's_sign": {"agree": 4, "disagree": 0}, "on_each_pair's_order": {"agree": 3, "disagree": 1, "too_close_to_tell": 2}}, "HSE06-D3(BJ) against r²SCAN+rVV10": {"on_each_member's_sign": {"agree": 4, "disagree": 0}, "on_each_pair's_order": {"agree": 4, "disagree": 0, "too_close_to_tell": 2}, "mean_difference": 0.135, "mean_absolute_difference_as_percent_of_the_mean_size": 21.5, "mean_absolute_difference_in_changes_between_members_as_percent_of_their_mean_size": 45.9}, "rev-vdW-DF2 against r²SCAN+rVV10": {"on_each_member's_sign": {"agree": 4, "disagree": 0}, "on_each_pair's_order": {"agree": 4, "disagree": 0, "too_close_to_tell": 2}, "mean_difference": 0.0275, "mean_absolute_difference_as_percent_of_the_mean_size": 4.4, "mean_absolute_difference_in_changes_between_members_as_percent_of_their_mean_size": 44.3}, "RPBE against r²SCAN+rVV10": {"on_each_member's_sign": {"agree": 4, "disagree": 0}, "on_each_pair's_order": {"agree": 5, "disagree": 1}, "mean_difference": -0.287, "mean_absolute_difference_as_percent_of_the_mean_size": 45.8, "mean_absolute_difference_in_changes_between_members_as_percent_of_their_mean_size": 67.2}, "CCSD(T) on a cluster against r²SCAN+rVV10": {"on_each_member's_sign": {"agree": 2, "disagree": 0}, "on_each_pair's_order": {"agree": 0, "disagree": 0, "too_close_to_tell": 1}, "mean_difference": 0.065, "mean_absolute_difference_as_percent_of_the_mean_size": 11.4, "mean_absolute_difference_in_changes_between_members_as_percent_of_their_mean_size": 116.7}, "ωB97M-V on a cluster against r²SCAN+rVV10": {"on_each_member's_sign": {"agree": 2, "disagree": 0}, "on_each_pair's_order": {"agree": 0, "disagree": 0, "too_close_to_tell": 1}, "mean_difference": 0.09, "mean_absolute_difference_as_percent_of_the_mean_size": 15.8, "mean_absolute_difference_in_changes_between_members_as_percent_of_their_mean_size": 66.7}}}]}